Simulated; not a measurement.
{"formula": "CsFe2SnBr8", "space_group": "P1", "property": "band gap", "method": {"name": "HSE06, without phonons or spin–orbit coupling, but for the values that name the coupling", "program": "dft", "known_error": "In our tests on 44 magnetic insulators of 3d metals, HSE06 missed the measured gap, mostly an edge of absorption, by 0.7 eV on average, and was usually too wide."}, "notes": ["Whether the gap is direct is judged in the zone of the magnetic cell, which is twice as large as the crystal's primitive cell and folds its bands.", "That is with the moments along c, and is only an estimate, since a magnet's band edges may be other states in the two methods.", "The remaining notes are on the crystal's structure and ground state.", "r²SCAN+U+rVV10 can choose the wrong magnetic order, or give one to a crystal that really has none.", "With a U, an order of the d orbitals can distort a crystal far more than it really does."], "structure": {"cell": {"a": 6.857, "b": 6.861, "c": 10.5, "alpha": 89.89, "beta": 71.19, "gamma": 60.15}, "sites": [["Cs", "1a", 0, 0, 0], ["Fe", "1a", 0.4964, 0.2465, 0.7657], ["Fe", "1a", 0.5012, 0.7487, 0.2455], ["Sn", "1a", 0.9945, 0.502, 0.5185], ["Br", "1a", 0.1044, 0.8178, 0.3277], ["Br", "1a", 0.2183, 0.5705, 0.6796], ["Br", "1a", 0.3167, 0.3411, 0.0097], ["Br", "1a", 0.4916, 0.0769, 0.3235], ["Br", "1a", 0.5381, 0.8895, 0.6729], ["Br", "1a", 0.6558, 0.6715, 0.0061], ["Br", "1a", 0.7503, 0.4332, 0.3259], ["Br", "1a", 0.8979, 0.2083, 0.6804]], "relaxed_in": "r²SCAN+U+rVV10 (U = 2.5 eV on Fe)", "starting_structure": "a calculated one from the Alexandria database"}, "values": {"band_gap_eV": 1.9, "gap_type": "indirect, but nearly direct", "least_direct_gap_eV": 1.93, "band_gap_with_spin_orbit_eV": 1.86, "sizes_of_the_largest_moments_within_atomic_spheres_μB": {"Fe": 3.91, "Br": 0.15}}, "ground_state": {"method": "r²SCAN+U+rVV10", "program": "dft", "energy_above_hull_meV_per_atom": 101, "band_gap_eV": 1.35, "band_gap_with_spin_orbit_eV": 1.31, "magnetic_order": "antiferromagnetic"}, "notes_on_the_results": {"notes": ["The gap with spin–orbit coupling is HSE06's, less the 0.04 eV that the coupling takes from the gap in r²SCAN+U+rVV10 on this structure.", "The remaining notes are on the crystal's structure and ground state.", "The crystal's relaxation began in space group R-3 with 12 atoms in the primitive cell, and didn't keep that symmetry."]}, "run_times": {"this_property": ["HSE06 single point with band energies (24 atoms, 12 k-points, bands at 8 k-points, spin-polarised): 2.8 min on 32 vCPUs (Intel Xeon)."]}}